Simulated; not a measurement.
{"formula": "AgMnOTe", "space_group": "P4/nmm", "property": "band gap", "method": {"name": "HSE06, without phonons or spin–orbit coupling", "program": "dft", "known_error": "In our tests HSE06 left no gap in two magnets that are measured to have one of about 1 eV or more."}, "notes": ["The calculation keeps the crystal's symmetry, so it could miss a gap that needs orbitals or charges to order, or atoms to pair.", "The remaining notes are on the crystal's structure and ground state.", "r²SCAN can give a metal moments that are too large, or that the real one lacks, and can choose the wrong order."], "values": {"band_gap_eV": 0.0}, "structure": {"origin_choice": 2, "cell": {"a": 3.958, "c": 10.156}, "sites": [["Ag", "2c", 0.25, 0.25, 0.3655], ["Mn", "2c", 0.25, 0.25, 0.9564], ["O", "2a", 0.75, 0.25, 0], ["Te", "2c", 0.25, 0.25, 0.6769]], "relaxed_in": "r²SCAN", "starting_structure": "a calculated one from the Open Quantum Materials Database"}, "ground_state": {"method": "r²SCAN", "program": "dft", "energy_above_hull_meV_per_atom": 81, "band_gap_eV": 0.0, "band_gap_with_spin_orbit_eV": 0.0, "magnetic_order": "antiferromagnetic"}, "run_times": {"this_property": ["HSE06 single point with band energies, 2 runs (8 atoms, 147 k-points, bands at 7 k-points, spin-polarised): 66 to 68 s each on 16 vCPUs (AMD EPYC).", "PBEsol+U single point, 2 runs (8 atoms, 16 k-points, spin-polarised): 6 to 17 s each on 4 vCPUs.", "PBEsol+U search for the lowest filling of the orbitals (8 atoms, 16 k-points, spin-polarised, light settings): 13 s on 4 vCPUs (AMD EPYC).", "Together these used 38 vCPU-minutes."]}}